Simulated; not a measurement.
{"formula": "HfTi4Ru5", "space_group": "P4/mmm", "property": "optical response and colour of a metal", "method": {"name": "r²SCAN", "program": "dft", "known_error": "In our tests on 21 metals, its reflectance near 633 nm missed the measured one by 4 percentage points in the median, but by 19 to 28 in copper, TiN and AuAl₂, and in an earlier test by 38 in VN."}, "notes": ["The spectrum is that of independent particles, without local fields or spin–orbit coupling. The free electrons' damping isn't calculated, but taken as 0.1 eV. The transitions between bands are smeared by 0.1 eV, and their lifetimes, which would smooth peaks and dips, are left out.", "A reflectance is a flat surface's at normal incidence, and the colour is that of its mirror reflection in daylight. They and ε are means over polarisations. The film is free-standing and has that mean ε, and the sunlight is AM1.5G. The sphere is far smaller than the wavelength, and a value for a range is a mean over photon energy.", "The lowest plasmon is taken as the first energy at which ε₁ rises through zero with an ε₂ under 2, or under 5 if that zero is sharp. The strongest peak of energy loss can lie far higher. Over 8 eV ε₁ often grazes zero, so the plasmon can be many eV wide, and another zero could have counted. Its energy hasn't been tested against measurement."], "structure": {"cell": {"a": 3.099, "c": 15.523}, "sites": [["Hf", "1a", 0, 0, 0], ["Ti", "2g", 0, 0, 0.2054], ["Ti", "2g", 0, 0, 0.4018], ["Ru", "1d", 0.5, 0.5, 0.5], ["Ru", "2h", 0.5, 0.5, 0.1078], ["Ru", "2h", 0.5, 0.5, 0.3036]], "relaxed_in": "r²SCAN", "starting_structure": "a calculated one from the Alexandria database"}, "values": {"unscreened_plasma_energy_of_free_electrons_eV": 4.42, "least_unscreened_plasma_energy_over_polarisations_eV": 4.24, "polarisation_of_plasmon_and_onset": "none, as they are those of the mean ε", "lowest_plasmon_eV": 10.76, "interband_onset_eV": null, "reflectance_percent": {"450 nm": 62, "550 nm": 58, "633 nm": 58, "650 nm": 58}, "permittivity_at_633_nm": {"ε1": 23, "ε2": 36}, "interband_ε2": {"0.5 eV": 14, "0.75 eV": 19, "1 eV": 18, "1.25 eV": 17, "1.5 eV": 19, "2 eV": 36, "3 eV": 27, "5 eV": 15}, "colour_CIELAB": {"L*": 81, "a*": 1, "b*": -3, "C*": 3}, "sunlight_absorbed_by_an_opaque_piece_percent": 44, "daylight_through_a_10_nm_film_percent": 11, "width_of_hyperbolic_range_eV": 0.0, "absorption_of_a_small_sphere_in_water_um2_per_um3": {"400 to 700 nm": 6.8, "700 to 1350 nm": 3.0}, "mean_interband_ε2_from_800_to_2500_nm": 18}, "ground_state": {"method": "r²SCAN", "program": "dft", "energy_above_hull_meV_per_atom": 20, "magnetic_order": "none"}, "notes_on_the_results": {"notes": ["The free electrons' plasma energy is 4.42 eV (4.5 across c and 4.2 along c). The mean ε₁ first rises through zero at 0.79 eV, but with an ε₂ of 22 that is too damped to count as a plasmon. The lowest zero that is sharp, or has little loss, is the plasmon at 10.76 eV.", "Up to 8 eV, the mean ε₂ of the transitions between bands has a local peak of 39 at 2.6 eV. It is already over 1 at 0.3 eV, the lowest energy that is looked at, so no onset is given. A clear window, in which it stays under 1 just above the plasmon, is looked for only where the plasmon lies under 5 eV.", "Between 0.5 and 5 eV, a small sphere of it in water absorbs with its most prominent peak at 0.84 eV, where its cross-section for each volume is 3.9 μm² per μm³ and ε is 2.8 + 20i for the polarisation that absorbs most. By 5 eV that cross-section has risen further, to 33. The sphere's plasmon needs ε₁ near −3.5 and a small ε₂.", "From 3.43 eV to 3.78 eV, ε₁ is negative for one polarisation and positive for another. But to count as hyperbolic it has to be larger in size than ε₂ in both, and no such range is 0.05 eV wide. Within that stretch it comes nearest at 3.64 eV, where ε is −1.5 + 24i across c and 1.5 + 24i along c."]}, "run_times": {"this_property": ["r²SCAN single point with independent-particle optics (10 atoms, 392 k-points, 175 bands, k·p interpolation between the k-points): 2.5 min on 4 vCPUs (AMD EPYC)."]}}